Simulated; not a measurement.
{"material": "amorphous Y₀.₉Si₀.₁O₁.₅₅ on GaSb", "family": "amorphous insulators on silicon, germanium and other cubic channels", "design": {"channel": "GaSb", "host": "Y", "guest": "Si", "share": 0.1, "nitrogen": 0}, "what": "one periodic stack of amorphous Y₀.₉Si₀.₁O₁.₅₅ and GaSb(001), with two interfaces", "formula": "Ga48Y54O105Sb40Si6", "method": "A stack is periodic, with two abrupt interfaces on GaSb(001), and has no native oxide, interlayer, hydrogen or fixed charge. Both of the channel's faces end in Ga. The insulator has just enough extra anions to take the electrons of the faces' cut bonds. The insulator was melted and quenched between the faces by the learned potential PET-MAD, with every mass set to 25 u, under restraints that keep the channel whole, its back bonds free of anions, the anions apart and the film unpolarised. Then r²SCAN relaxed it for up to about eight steps at one k-point, with the channel's inner planes held, and lined up the two sides by the potentials at their atoms. The insulator's edges are medians over 6 cells of the glass alone, which PET-MAD quenched and r²SCAN relaxed. They are from PBE0 with 1/ε∞ of exact exchange, in one snapshot of PET-MAD's zero-point and 300 K vibrations. The channel's edges are HSE06's at r²SCAN's lattice, with the valence edge raised as spin–orbit coupling raises r²SCAN's. The code is our DFT code, but for the channel's lattice and spin–orbit shift and the glass's ε∞, which are VASP's.", "check_against_measurements": {"summary": "This method failed its check, against internal photoemission from one group on 12 channels and photoemission from seven groups on silicon. Between channels, a change in the insulator's conduction edge over the channel's valence edge was 0.68 eV off (root mean square), where 0.5 was allowed and predicting no change gives 0.70. A change of insulator was 0.69 eV off for electrons, against 0.64, and 0.87 for holes, against 0.92. Without silica, both were about twice as far off as predicting no change. Against internal photoemission, the conduction edges of insulators other than silica lay 0.5 eV too low on silicon, on average, and 0.5 eV too high on germanium. Barriers for holes were 0.7 eV too high on average, and Al₂O₃'s and HfO₂'s on silicon 0.9 to 2.3 eV too high. Nine of the alloy channels weren't compared, SiGe among them. The channel's gap, which the barrier for electrons subtracts, is unchecked, as are the density, the permittivity and the bonds.", "properties": {}}, "caveats": ["The potential feels no long-range field, and it sets where the ions near the interface end up, and so the interface's dipole. Melting eight pairs again in r²SCAN moved their mean barriers by up to 0.7 eV, and the standard errors leave that out.", "A stack has a gap if r²SCAN gives it over 0.3 eV at its one k-point. The others are averaged in, and the mean is unsound if they are the majority.", "By our own rule, a cell is partly crystallised if its cations' strongest Bragg peak is over half a perfect crystal's. Glassy ones have 0.15 to 0.4 of it, and some lie between.", "The hybrid's gaps of these glasses can miss those of real films by about 2 eV either way. Silica's is 9.9 eV against a measured 8.9 (Afanas'ev and Stesmans, 2000)."], "this_stack": {"electron_barrier_ev": 2.579, "hole_barrier_ev": 2.929, "r2scan_gap_at_one_k_point_ev": 1.142}, "mean_of_all_stacks": {"electron_barrier_ev": 2.394, "hole_barrier_ev": 3.114, "percent_with_a_gap": 100.0}, "partly_crystallised": false, "strongest_bragg_peak_of_the_cations": 0.203, "mean_atom_of_the_channel_faces": {"bonds_to_insulator_anions": 1.938, "bonds_to_insulator_cations": 0.062, "bonds_along_the_face": 0.0, "share_with_under_four_bonds": 0.062}, "largest_force_left_ev_angstrom": 0.184, "quench_ps": 13.8, "structure_from_learned_potential": {"lattice_angstrom": [[12.272, 0.0, 0.0], [0.0, 12.272, 0.0], [0.0, 0.0, 33.889]], "sites_fractional": [["Ga", 0.9756, 0.981, 0.4552], ["Ga", 0.2698, 0.2865, 0.4609], ["Ga", 0.0047, 0.5157, 0.4513], ["Ga", 0.2137, 0.7291, 0.4481], ["Ga", 0.5498, 0.0367, 0.4554], ["Ga", 0.7367, 0.2445, 0.4547], ["Ga", 0.4613, 0.4594, 0.4436], ["Ga", 0.7764, 0.7839, 0.4608], ["Sb", 0.1245, 0.3736, 0.41], ["Sb", 0.3763, 0.1294, 0.4157], ["Sb", 0.1171, 0.8803, 0.4069], ["Sb", 0.3724, 0.6287, 0.4084], ["Sb", 0.6245, 0.3716, 0.4061], ["Sb", 0.8728, 0.1263, 0.41], ["Sb", 0.6362, 0.8813, 0.4103], ["Sb", 0.8665, 0.6332, 0.4103], ["Ga", 0.0003, 0.2487, 0.3638], ["Ga", 0.2544, 0.0048, 0.3648], ["Ga", 0.9968, 0.7482, 0.3626], ["Ga", 0.2475, 0.4987, 0.3627], ["Ga", 0.4941, 0.245, 0.3631], ["Ga", 0.7535, 0.0031, 0.3622], ["Ga", 0.505, 0.7544, 0.364], ["Ga", 0.7502, 0.5036, 0.3631], ["Sb", 0.125, 0.125, 0.3169], ["Sb", 0.375, 0.375, 0.3169], ["Sb", 0.125, 0.625, 0.3169], ["Sb", 0.375, 0.875, 0.3169], ["Sb", 0.625, 0.125, 0.3169], ["Sb", 0.875, 0.375, 0.3169], ["Sb", 0.625, 0.625, 0.3169], ["Sb", 0.875, 0.875, 0.3169], ["Ga", 0.0, 0.0, 0.2716], ["Ga", 0.25, 0.25, 0.2716], ["Ga", 0.0, 0.5, 0.2716], ["Ga", 0.25, 0.75, 0.2716], ["Ga", 0.5, 0.0, 0.2716], ["Ga", 0.75, 0.25, 0.2716], ["Ga", 0.5, 0.5, 0.2716], ["Ga", 0.75, 0.75, 0.2716], ["Sb", 0.125, 0.375, 0.2263], ["Sb", 0.375, 0.125, 0.2263], ["Sb", 0.125, 0.875, 0.2263], ["Sb", 0.375, 0.625, 0.2263], ["Sb", 0.625, 0.375, 0.2263], ["Sb", 0.875, 0.125, 0.2263], ["Sb", 0.625, 0.875, 0.2263], ["Sb", 0.875, 0.625, 0.2263], ["Ga", 0.0, 0.25, 0.1811], ["Ga", 0.25, 0.0, 0.1811], ["Ga", 0.0, 0.75, 0.1811], ["Ga", 0.25, 0.5, 0.1811], ["Ga", 0.5, 0.25, 0.1811], ["Ga", 0.75, 0.0, 0.1811], ["Ga", 0.5, 0.75, 0.1811], ["Ga", 0.75, 0.5, 0.1811], ["Sb", 0.125, 0.125, 0.1358], ["Sb", 0.375, 0.375, 0.1358], ["Sb", 0.125, 0.625, 0.1358], ["Sb", 0.375, 0.875, 0.1358], ["Sb", 0.625, 0.125, 0.1358], ["Sb", 0.875, 0.375, 0.1358], ["Sb", 0.625, 0.625, 0.1358], ["Sb", 0.875, 0.875, 0.1358], ["Ga", 0.0023, 0.0009, 0.0896], ["Ga", 0.2492, 0.2491, 0.0874], ["Ga", 0.0041, 0.5019, 0.0875], ["Ga", 0.2531, 0.744, 0.0911], ["Ga", 0.5018, 0.0058, 0.0902], ["Ga", 0.7466, 0.2502, 0.0891], ["Ga", 0.5028, 0.4982, 0.0892], ["Ga", 0.7551, 0.7437, 0.0906], ["Sb", 0.1251, 0.373, 0.0387], ["Sb", 0.3841, 0.1282, 0.0405], ["Sb", 0.132, 0.8713, 0.0467], ["Sb", 0.3845, 0.6325, 0.0447], ["Sb", 0.6208, 0.3704, 0.0418], ["Sb", 0.8783, 0.1297, 0.043], ["Sb", 0.6475, 0.8908, 0.0483], ["Sb", 0.8831, 0.6333, 0.0417], ["Ga", 0.9584, 0.2821, 0.9944], ["Ga", 0.2782, 0.9727, 0.0029], ["Ga", 0.0016, 0.7751, 0.9948], ["Ga", 0.2837, 0.4728, 0.9981], ["Ga", 0.4856, 0.267, 0.9889], ["Ga", 0.8018, 0.9708, 0.9968], ["Ga", 0.4981, 0.8121, 0.0042], ["Ga", 0.7629, 0.4879, 0.0024], ["O", 0.2093, 0.2758, 0.5096], ["O", 0.0316, 0.0357, 0.5007], ["O", 0.9291, 0.3031, 0.5468], ["O", 0.8973, 0.6387, 0.7861], ["O", 0.8579, 0.3848, 0.9803], ["Y", 0.0123, 0.5484, 0.8246], ["O", 0.8759, 0.004, 0.9003], ["O", 0.9508, 0.631, 0.8804], ["O", 0.8791, 0.8451, 0.7356], ["O", 0.2101, 0.0217, 0.9573], ["Y", 0.2226, 0.5877, 0.6673], ["O", 0.3699, 0.0218, 0.7493], ["O", 0.2734, 0.5343, 0.5473], ["Y", 0.1064, 0.3228, 0.9132], ["Y", 0.8895, 0.9498, 0.7867], ["O", 0.4184, 0.679, 0.7864], ["O", 0.9482, 0.5139, 0.719], ["O", 0.6896, 0.0184, 0.5721], ["O", 0.1404, 0.0394, 0.8145], ["Y", 0.2581, 0.3068, 0.7405], ["O", 0.7376, 0.8612, 0.8049], ["Y", 0.584, 0.1325, 0.5432], ["O", 0.057, 0.1828, 0.8688], ["O", 0.2947, 0.0807, 0.6208], ["Y", 0.4686, 0.7524, 0.6556], ["Si", 0.6577, 0.5888, 0.682], ["O", 0.1143, 0.9136, 0.8931], ["O", 0.499, 0.4539, 0.5624], ["O", 0.7718, 0.6535, 0.6927], ["Y", 0.335, 0.061, 0.8109], ["Y", 0.129, 0.5976, 0.9092], ["Y", 0.5094, 0.2958, 0.79], ["O", 0.9729, 0.071, 0.7333], ["Y", 0.609, 0.0065, 0.634], ["Y", 0.2941, 0.9285, 0.9092], ["O", 0.4744, 0.5744, 0.9063], ["Y", 0.8728, 0.4943, 0.9214], ["O", 0.9564, 0.0802, 0.5751], ["O", 0.3558, 0.645, 0.6274], ["O", 0.931, 0.1223, 0.8136], ["O", 0.7704, 0.8165, 0.9003], ["Y", 0.1067, 0.0518, 0.6172], ["O", 0.4685, 0.7658, 0.5467], ["Y", 0.6515, 0.4127, 0.5934], ["Y", 0.5463, 0.1472, 0.8774], ["Y", 0.9569, 0.8087, 0.896], ["Y", 0.6325, 0.8539, 0.5498], ["O", 0.8833, 0.4142, 0.8024], ["Y", 0.8359, 0.1945, 0.6007], ["O", 0.4718, 0.0067, 0.5837], ["O", 0.2603, 0.5444, 0.9503], ["O", 0.0099, 0.7159, 0.5509], ["Y", 0.5229, 0.5556, 0.7583], ["O", 0.5947, 0.8246, 0.6149], ["Y", 0.9885, 0.7039, 0.7308], ["O", 0.8776, 0.6356, 0.6141], ["O", 0.833, 0.3137, 0.7313], ["O", 0.1306, 0.2174, 0.5928], ["O", 0.9599, 0.838, 0.8319], ["O", 0.3847, 0.8723, 0.6862], ["O", 0.8084, 0.3463, 0.484], ["O", 0.6884, 0.2521, 0.5703], ["O", 0.3707, 0.8681, 0.9774], ["Y", 0.0426, 0.0293, 0.938], ["O", 0.7449, 0.1222, 0.6541], ["O", 0.0491, 0.7266, 0.9468], ["O", 0.7203, 0.7286, 0.5065], ["Y", 0.9507, 0.9217, 0.5459], ["O", 0.3188, 0.3784, 0.6175], ["Y", 0.7772, 0.7015, 0.829], ["Y", 0.8468, 0.9949, 0.6891], ["Y", 0.8684, 0.18, 0.8745], ["O", 0.8841, 0.8783, 0.48], ["O", 0.733, 0.5596, 0.9558], ["Y", 0.7027, 0.2845, 0.6842], ["Y", 0.169, 0.3222, 0.6432], ["O", 0.5454, 0.738, 0.9611], ["O", 0.6188, 0.2232, 0.7449], ["O", 0.3221, 0.8751, 0.8166], ["O", 0.5222, 0.0933, 0.8105], ["Si", 0.8686, 0.3987, 0.522], ["O", 0.2466, 0.7654, 0.5002], ["Y", 0.9988, 0.3616, 0.7518], ["Y", 0.7104, 0.3966, 0.8475], ["O", 0.5635, 0.6674, 0.7033], ["O", 0.973, 0.1248, 0.6588], ["O", 0.0415, 0.4672, 0.9398], ["Y", 0.3373, 0.049, 0.6835], ["Y", 0.4032, 0.6685, 0.851], ["Y", 0.3729, 0.8298, 0.7498], ["O", 0.8044, 0.8124, 0.5725], ["Y", 0.9212, 0.4996, 0.653], ["O", 0.0841, 0.4729, 0.6357], ["O", 0.6363, 0.1498, 0.4782], ["O", 0.5205, 0.9699, 0.5035], ["O", 0.3238, 0.2297, 0.6905], ["Y", 0.5617, 0.0503, 0.7402], ["O", 0.0832, 0.8971, 0.5892], ["Y", 0.0656, 0.1905, 0.5345], ["Y", 0.1439, 0.836, 0.8238], ["O", 0.5749, 0.3386, 0.6458], ["Y", 0.3657, 0.8883, 0.5228], ["O", 0.0028, 0.2029, 0.9493], ["O", 0.6561, 0.4768, 0.7072], ["Si", 0.0647, 0.1464, 0.8212], ["Y", 0.8465, 0.6489, 0.5472], ["Y", 0.7889, 0.5063, 0.7559], ["Y", 0.7782, 0.1987, 0.7755], ["Y", 0.6383, 0.6648, 0.914], ["Y", 0.2496, 0.6046, 0.7745], ["Si", 0.3601, 0.0804, 0.5794], ["O", 0.5142, 0.0795, 0.6802], ["O", 0.6336, 0.4316, 0.7904], ["O", 0.5458, 0.8766, 0.7623], ["O", 0.1346, 0.7479, 0.7661], ["O", 0.5683, 0.7494, 0.8578], ["Y", 0.4189, 0.366, 0.6706], ["Y", 0.1432, 0.6298, 0.5249], ["Y", 0.4187, 0.6078, 0.5693], ["O", 0.5167, 0.2399, 0.9365], ["Y", 0.3401, 0.3591, 0.5526], ["O", 0.6371, 0.5884, 0.635], ["Y", 0.3809, 0.6742, 0.9498], ["O", 0.69, 0.8965, 0.6823], ["Y", 0.759, 0.7697, 0.6354], ["O", 0.3985, 0.0398, 0.8765], ["O", 0.1633, 0.6606, 0.8413], ["O", 0.9039, 0.8661, 0.6492], ["Y", 0.0156, 0.7595, 0.6194], ["O", 0.1518, 0.053, 0.685], ["O", 0.1169, 0.6153, 0.4624], ["O", 0.1038, 0.2502, 0.7948], ["O", 0.394, 0.3856, 0.9774], ["O", 0.2764, 0.3248, 0.8932], ["O", 0.7512, 0.0366, 0.7518], ["O", 0.7258, 0.2136, 0.8382], ["O", 0.3143, 0.6579, 0.7177], ["O", 0.4127, 0.1945, 0.562], ["O", 0.245, 0.4325, 0.695], ["O", 0.5336, 0.3239, 0.8591], ["O", 0.8126, 0.3587, 0.6367], ["Si", 0.7528, 0.9487, 0.9083], ["O", 0.9596, 0.494, 0.5051], ["O", 0.679, 0.646, 0.7761], ["O", 0.7894, 0.4738, 0.55], ["Y", 0.43, 0.3921, 0.9096], ["O", 0.7345, 0.5623, 0.8712], ["O", 0.099, 0.4426, 0.8657], ["Y", 0.2361, 0.3728, 0.8321], ["O", 0.8453, 0.3462, 0.8899], ["O", 0.7171, 0.9817, 0.9527], ["Y", 0.5778, 0.905, 0.8273], ["O", 0.1384, 0.4633, 0.7793], ["O", 0.311, 0.7518, 0.9006], ["O", 0.279, 0.0238, 0.5474], ["O", 0.3846, 0.3788, 0.4779], ["O", 0.6638, 0.0023, 0.8784], ["Si", 0.0482, 0.1255, 0.6992], ["O", 0.9328, 0.9074, 0.9745], ["O", 0.3473, 0.5063, 0.8276], ["O", 0.4279, 0.4013, 0.7431], ["O", 0.0743, 0.6864, 0.6736], ["O", 0.0893, 0.2522, 0.7082], ["Y", 0.697, 0.7974, 0.7392], ["O", 0.3338, 0.2464, 0.7978]]}, "structure_after_r2scan": {"lattice_angstrom": [[12.272, 0.0, 0.0], [0.0, 12.272, 0.0], [0.0, 0.0, 33.889]], "sites_fractional": [["Ga", 0.9759, 0.9819, 0.4568], ["Ga", 0.2703, 0.288, 0.4616], ["Ga", 0.9932, 0.5069, 0.4475], ["Ga", 0.2145, 0.7048, 0.4525], ["Ga", 0.5427, 0.0311, 0.4547], ["Ga", 0.7326, 0.2348, 0.4517], ["Ga", 0.4619, 0.4582, 0.44], ["Ga", 0.7757, 0.7861, 0.4619], ["Sb", 0.1213, 0.3683, 0.4094], ["Sb", 0.3738, 0.1298, 0.416], ["Sb", 0.1231, 0.8727, 0.4128], ["Sb", 0.372, 0.6264, 0.4064], ["Sb", 0.6258, 0.3693, 0.4048], ["Sb", 0.873, 0.1207, 0.4085], ["Sb", 0.635, 0.8802, 0.4102], ["Sb", 0.8616, 0.6351, 0.4098], ["Ga", 0.9982, 0.2458, 0.3628], ["Ga", 0.2519, 0.0012, 0.3662], ["Ga", 0.9994, 0.7497, 0.364], ["Ga", 0.2441, 0.4953, 0.3623], ["Ga", 0.4926, 0.2431, 0.3629], ["Ga", 0.7517, 0.0005, 0.3615], ["Ga", 0.5052, 0.7549, 0.3634], ["Ga", 0.7493, 0.5033, 0.3623], ["Sb", 0.125, 0.125, 0.3169], ["Sb", 0.375, 0.375, 0.3169], ["Sb", 0.125, 0.625, 0.3169], ["Sb", 0.375, 0.875, 0.3169], ["Sb", 0.625, 0.125, 0.3169], ["Sb", 0.875, 0.375, 0.3169], ["Sb", 0.625, 0.625, 0.3169], ["Sb", 0.875, 0.875, 0.3169], ["Ga", 0.0, 0.0, 0.2716], ["Ga", 0.25, 0.25, 0.2716], ["Ga", 0.0, 0.5, 0.2716], ["Ga", 0.25, 0.75, 0.2716], ["Ga", 0.5, 0.0, 0.2716], ["Ga", 0.75, 0.25, 0.2716], ["Ga", 0.5, 0.5, 0.2716], ["Ga", 0.75, 0.75, 0.2716], ["Sb", 0.125, 0.375, 0.2263], ["Sb", 0.375, 0.125, 0.2263], ["Sb", 0.125, 0.875, 0.2263], ["Sb", 0.375, 0.625, 0.2263], ["Sb", 0.625, 0.375, 0.2263], ["Sb", 0.875, 0.125, 0.2263], ["Sb", 0.625, 0.875, 0.2263], ["Sb", 0.875, 0.625, 0.2263], ["Ga", 0.0, 0.25, 0.1811], ["Ga", 0.25, 0.0, 0.1811], ["Ga", 0.0, 0.75, 0.1811], ["Ga", 0.25, 0.5, 0.1811], ["Ga", 0.5, 0.25, 0.1811], ["Ga", 0.75, 0.0, 0.1811], ["Ga", 0.5, 0.75, 0.1811], ["Ga", 0.75, 0.5, 0.1811], ["Sb", 0.125, 0.125, 0.1358], ["Sb", 0.375, 0.375, 0.1358], ["Sb", 0.125, 0.625, 0.1358], ["Sb", 0.375, 0.875, 0.1358], ["Sb", 0.625, 0.125, 0.1358], ["Sb", 0.875, 0.375, 0.1358], ["Sb", 0.625, 0.625, 0.1358], ["Sb", 0.875, 0.875, 0.1358], ["Ga", 0.0011, 0.0018, 0.0892], ["Ga", 0.2454, 0.2511, 0.0875], ["Ga", 0.0032, 0.5017, 0.0877], ["Ga", 0.2525, 0.7437, 0.0909], ["Ga", 0.5008, 0.0064, 0.0912], ["Ga", 0.7458, 0.2508, 0.0884], ["Ga", 0.5018, 0.499, 0.0888], ["Ga", 0.7532, 0.7444, 0.0912], ["Sb", 0.1189, 0.3722, 0.0379], ["Sb", 0.3801, 0.127, 0.0429], ["Sb", 0.1246, 0.8653, 0.0468], ["Sb", 0.3817, 0.6309, 0.0438], ["Sb", 0.6173, 0.3699, 0.041], ["Sb", 0.8769, 0.1297, 0.0416], ["Sb", 0.639, 0.8859, 0.0491], ["Sb", 0.8772, 0.6298, 0.0426], ["Ga", 0.9512, 0.2856, 0.9914], ["Ga", 0.2707, 0.9738, 0.0064], ["Ga", 0.99, 0.7676, 0.9948], ["Ga", 0.2766, 0.4726, 0.9978], ["Ga", 0.4753, 0.2644, 0.9908], ["Ga", 0.7903, 0.9661, 0.0], ["Ga", 0.4896, 0.8131, 0.0032], ["Ga", 0.7573, 0.4903, 0.0011], ["O", 0.2087, 0.2759, 0.51], ["O", 0.0149, 0.0498, 0.5022], ["O", 0.9239, 0.3059, 0.5504], ["O", 0.9007, 0.6261, 0.7814], ["O", 0.852, 0.3889, 0.9785], ["Y", 0.0289, 0.5418, 0.8173], ["O", 0.867, 0.0046, 0.9024], ["O", 0.9495, 0.6308, 0.8737], ["O", 0.8739, 0.8342, 0.74], ["O", 0.1992, 0.0281, 0.9626], ["Y", 0.2201, 0.5492, 0.6439], ["O", 0.3728, 0.0058, 0.7493], ["O", 0.2494, 0.4961, 0.5554], ["Y", 0.1021, 0.3229, 0.9099], ["Y", 0.8849, 0.9452, 0.7888], ["O", 0.3817, 0.6525, 0.7775], ["O", 0.9399, 0.4995, 0.7141], ["O", 0.7328, 0.007, 0.556], ["O", 0.1361, 0.031, 0.8141], ["Y", 0.2454, 0.2921, 0.7461], ["O", 0.7397, 0.8479, 0.8095], ["Y", 0.5973, 0.1189, 0.5411], ["O", 0.0564, 0.1922, 0.8637], ["O", 0.3188, 0.0641, 0.6217], ["Y", 0.4525, 0.7223, 0.6514], ["Si", 0.6311, 0.5874, 0.6926], ["O", 0.0962, 0.9232, 0.903], ["O", 0.4835, 0.4423, 0.5649], ["O", 0.7549, 0.6367, 0.7004], ["Y", 0.3266, 0.0417, 0.812], ["Y", 0.1255, 0.5997, 0.9076], ["Y", 0.5036, 0.2786, 0.7959], ["O", 0.9878, 0.0382, 0.732], ["Y", 0.5958, 0.9792, 0.6453], ["Y", 0.2726, 0.9241, 0.9148], ["O", 0.4826, 0.5613, 0.9164], ["Y", 0.8705, 0.5026, 0.9193], ["O", 0.9669, 0.0941, 0.5779], ["O", 0.3419, 0.6508, 0.6098], ["O", 0.9271, 0.1168, 0.8129], ["O", 0.7648, 0.8164, 0.8999], ["Y", 0.118, 0.0368, 0.6129], ["O", 0.4793, 0.7535, 0.5414], ["Y", 0.6364, 0.3986, 0.5963], ["Y", 0.5241, 0.1329, 0.884], ["Y", 0.9553, 0.8153, 0.8949], ["Y", 0.6346, 0.8464, 0.5522], ["O", 0.899, 0.4041, 0.7969], ["Y", 0.8304, 0.1863, 0.6029], ["O", 0.5078, 0.0039, 0.5862], ["O", 0.2551, 0.5413, 0.9494], ["O", 0.0095, 0.6647, 0.5554], ["Y", 0.5244, 0.5429, 0.7715], ["O", 0.5975, 0.8099, 0.6155], ["Y", 0.9709, 0.6898, 0.7182], ["O", 0.8542, 0.6069, 0.6149], ["O", 0.8233, 0.3013, 0.7292], ["O", 0.1647, 0.2076, 0.5902], ["O", 0.9659, 0.8309, 0.8302], ["O", 0.4257, 0.8778, 0.6815], ["O", 0.804, 0.3251, 0.4854], ["O", 0.68, 0.2413, 0.5739], ["O", 0.3601, 0.8713, 0.9787], ["Y", 0.0285, 0.0288, 0.9479], ["O", 0.7426, 0.0951, 0.6527], ["O", 0.0273, 0.7179, 0.9456], ["O", 0.7244, 0.7315, 0.5085], ["Y", 0.909, 0.9467, 0.5477], ["O", 0.3187, 0.3842, 0.6276], ["Y", 0.8016, 0.6871, 0.8304], ["Y", 0.8503, 0.9702, 0.6913], ["Y", 0.8736, 0.1817, 0.8763], ["O", 0.8817, 0.8814, 0.4809], ["O", 0.7316, 0.5656, 0.9551], ["Y", 0.6857, 0.2484, 0.6854], ["Y", 0.1813, 0.2884, 0.6485], ["O", 0.5384, 0.75, 0.9584], ["O", 0.612, 0.2162, 0.7497], ["O", 0.3125, 0.8527, 0.8094], ["O", 0.5142, 0.0827, 0.8137], ["Si", 0.8579, 0.3891, 0.5219], ["O", 0.2621, 0.707, 0.5054], ["Y", 0.9941, 0.3496, 0.7464], ["Y", 0.6926, 0.387, 0.8557], ["O", 0.5486, 0.6746, 0.7149], ["O", 0.978, 0.0945, 0.6579], ["O", 0.0374, 0.4672, 0.9365], ["Y", 0.3502, 0.0495, 0.6857], ["Y", 0.3617, 0.6772, 0.8447], ["Y", 0.3942, 0.8173, 0.7453], ["O", 0.8145, 0.7972, 0.5792], ["Y", 0.9225, 0.472, 0.6491], ["O", 0.0803, 0.4221, 0.6326], ["O", 0.6305, 0.1442, 0.4756], ["O", 0.519, 0.9611, 0.5026], ["O", 0.3266, 0.2302, 0.6942], ["Y", 0.5644, 0.0423, 0.748], ["O", 0.05, 0.8941, 0.5879], ["Y", 0.0618, 0.1983, 0.536], ["Y", 0.1362, 0.8107, 0.8078], ["O", 0.5646, 0.3313, 0.6506], ["Y", 0.37, 0.8592, 0.5151], ["O", 0.9901, 0.206, 0.9455], ["O", 0.6191, 0.4734, 0.7161], ["Si", 0.0618, 0.1412, 0.8183], ["Y", 0.8384, 0.6346, 0.5482], ["Y", 0.786, 0.4931, 0.7564], ["Y", 0.7747, 0.2023, 0.7793], ["Y", 0.6281, 0.6632, 0.913], ["Y", 0.2474, 0.5731, 0.7425], ["Si", 0.3835, 0.0562, 0.58], ["O", 0.5294, 0.0915, 0.6873], ["O", 0.6365, 0.4101, 0.7959], ["O", 0.5489, 0.8668, 0.7685], ["O", 0.1235, 0.7085, 0.754], ["O", 0.5296, 0.7439, 0.8593], ["Y", 0.4213, 0.3773, 0.6821], ["Y", 0.1234, 0.5743, 0.5244], ["Y", 0.3979, 0.5953, 0.5543], ["O", 0.5067, 0.2322, 0.9391], ["Y", 0.3273, 0.3325, 0.5625], ["O", 0.6031, 0.5908, 0.646], ["Y", 0.3789, 0.6699, 0.9485], ["O", 0.6922, 0.8775, 0.6867], ["Y", 0.7486, 0.7419, 0.6399], ["O", 0.3798, 0.0235, 0.8773], ["O", 0.1669, 0.6635, 0.8396], ["O", 0.9041, 0.8158, 0.6621], ["Y", 0.9991, 0.7444, 0.6142], ["O", 0.1659, 0.0433, 0.681], ["O", 0.1083, 0.6005, 0.461], ["O", 0.0988, 0.2338, 0.787], ["O", 0.3822, 0.3787, 0.9784], ["O", 0.2722, 0.316, 0.8933], ["O", 0.7528, 0.0366, 0.7537], ["O", 0.7276, 0.2117, 0.8415], ["O", 0.3276, 0.6409, 0.6911], ["O", 0.4173, 0.172, 0.5588], ["O", 0.2312, 0.4326, 0.6991], ["O", 0.5242, 0.3064, 0.8625], ["O", 0.7992, 0.3384, 0.6386], ["Si", 0.7457, 0.947, 0.9107], ["O", 0.9495, 0.4808, 0.5025], ["O", 0.6805, 0.6308, 0.7829], ["O", 0.7732, 0.4635, 0.5478], ["Y", 0.4216, 0.3933, 0.9109], ["O", 0.7308, 0.5598, 0.8714], ["O", 0.1104, 0.4484, 0.8633], ["Y", 0.253, 0.3802, 0.8339], ["O", 0.8441, 0.3493, 0.89], ["O", 0.7092, 0.9763, 0.9552], ["Y", 0.5805, 0.8915, 0.8333], ["O", 0.1508, 0.4465, 0.7775], ["O", 0.2881, 0.7455, 0.9028], ["O", 0.3062, 0.9797, 0.5526], ["O", 0.3785, 0.3881, 0.4745], ["O", 0.6507, 0.9978, 0.8823], ["Si", 0.0545, 0.1002, 0.6976], ["O", 0.9204, 0.9017, 0.9787], ["O", 0.375, 0.4967, 0.8443], ["O", 0.4074, 0.4032, 0.7529], ["O", 0.071, 0.644, 0.6613], ["O", 0.0881, 0.2295, 0.7063], ["Y", 0.6964, 0.7824, 0.7451], ["O", 0.3276, 0.2309, 0.8006]]}, "definitions": "The barrier for holes is the channel's valence edge less the insulator's, and that for electrons is the insulator's conduction edge less the channel's. By our own rule, the glass's valence edge passes over one filled level for every 20 anions, which in oxides usually puts it 0.2 to 0.7 eV under the highest, and with nitrogen can put it further. Its conduction edge passes over up to as many empty levels that are spread over fewer than ten atoms.", "run_times": ["r²SCAN and HSE06 on the channel's crystal in our DFT code (8 atoms): 64 s on 16 vCPUs (AMD EPYC).", "melt, quench and vibrations of the glass with PET-MAD, 6 runs (102 atoms): 940 to 2,115 s each on 4 vCPUs (AMD EPYC, Intel Xeon).", "r²SCAN relaxation of the glass in our DFT code, 6 runs (102 atoms): 167 to 469 s each on 16 vCPUs (AMD EPYC, Intel Xeon).", "levels of the glass in our DFT code, once with HSE06 and twice with dielectric-dependent PBE0, 6 runs (102 atoms): 212 to 444 s each on 16 vCPUs (AMD EPYC, Intel Xeon).", "melt and quench of the insulator on the channel with PET-MAD, 10 runs (253 atoms): 1,223 to 1,869 s each on 16 vCPUs (AMD EPYC).", "r²SCAN relaxation of the stack in our DFT code, 10 runs (253 atoms): 307 to 991 s each on 16 vCPUs (AMD EPYC, Intel Xeon)."]}